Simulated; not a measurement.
{"formula": "Ba3Sr2Cl10", "space_group": "R-3m", "property": "spin–orbit splittings at the band edges", "method": {"name": "r²SCAN with spin–orbit coupling", "program": "dft", "known_error": "In our tests on 11 semiconductors with no atom heavier than tellurium, r²SCAN's split-off energies were typically 5% under the measured ones (in Carrier and Wei, arXiv:cond-mat/0403409), while its gaps are usually too narrow, and its spin splittings have had only one test against measurement (Sakano et al., arXiv:1205.3005)."}, "notes": ["The bands, and so the gap, were made self-consistent with spin–orbit coupling, with no atom moved.", "The crystal has an inversion, which with time reversal keeps every level twofold, so no band's spins are split.", "Coordinates of k are in the reciprocal axes of the conventional cell.", "The remaining notes are on the crystal's structure and ground state.", "The gap of a halide in r²SCAN+rVV10 is typically 25 to 35% too narrow, by our tests."], "values": {"r²SCAN_gap_without_the_coupling_eV": 5.89, "r²SCAN_gap_with_the_coupling_eV": 5.89, "valence_top_at": "zone-boundary point k = (0, 0.5, 1)", "conduction_bottom_at": "zone-boundary point k = (0, 0.5, 1)", "valence_spin_splitting_meV": 0, "valence_spin_splitting_coefficient_α_eV_Å": 0, "conduction_spin_splitting_meV": 0, "conduction_spin_splitting_coefficient_α_eV_Å": 0}, "structure": {"cell": {"a": 5.068, "c": 61.831}, "sites": [["Ba", "3a", 0, 0, 0], ["Ba", "6c", 0, 0, 0.4028], ["Sr", "6c", 0, 0, 0.1979], ["Cl", "6c", 0, 0, 0.0515], ["Cl", "6c", 0, 0, 0.1502], ["Cl", "6c", 0, 0, 0.2461], ["Cl", "6c", 0, 0, 0.3512], ["Cl", "6c", 0, 0, 0.4538]], "relaxed_in": "r²SCAN+rVV10", "starting_structure": "a calculated one, made by putting other elements into a structure from the Materials Project or the Crystallography Open Database and relaxing it with the learned potential PET-OMat"}, "ground_state": {"method": "r²SCAN+rVV10", "program": "dft", "energy_above_hull_meV_per_atom": 22, "magnetic_order": "none"}, "notes_on_the_results": {"notes": ["Without the coupling, neither edge is a threefold level that lies clear of the other bands, so no split-off energy is given."]}, "run_times": {"this_property": ["r²SCAN single point, 2 runs (15 atoms): 5 s (25 k-points) and 8 s (121 k-points) on 4 vCPUs (AMD EPYC).", "r²SCAN single point with band energies, 2 runs (15 atoms, 25 k-points): 6 s (bands at 5 k-points) and 10 s (bands at 22 k-points) on 4 vCPUs (AMD EPYC).", "r²SCAN+SOC single point with band energies (15 atoms, 25 k-points, with a search for the band edges over many further k-points): 14 s on 16 vCPUs (Intel Xeon).", "Together these used 5.7 vCPU-minutes."]}}